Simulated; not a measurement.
{"formula": "Rb3PdF5", "space_group": "P4/mbm", "property": "dielectric response", "method": {"name": "r²SCAN perturbation theory, at 0 K", "program": "dft"}, "notes": ["The indices and the reflectance, at normal incidence, hold well below the gap and above the vibrations, and the polarisability is by Clausius and Mossotti's relation. A single permittivity is a mean over directions, and the single index and the reflectance follow from the mean electronic permittivity. The principal indices are listed lowest first, and the birefringence is their spread.", "Tensors have x along a and y in the plane of a and b, and a Born tensor is that of the atom at its site's listed position, with a row for each direction of the field. An element's sites are numbered in the structure's order.", "The listed frequencies are harmonic, at Γ and transverse, with each degenerate set given once, and a negative one is imaginary. Stability away from Γ wasn't calculated.", "The remaining notes are on the crystal's structure and ground state.", "In our tests on compounds of Rh, Ir, Pd, Pt or Au with oxygen or a halogen, the gap in r²SCAN was typically 30 to 50% narrower than HSE06's, which may itself be too wide."], "values": {"static_permittivity": null, "electronic_permittivity": 2.3, "ionic_permittivity": null, "refractive_index": 1.52, "principal_refractive_indices": [1.508, 1.508, 1.533], "birefringence": 0.025, "reflectance_below_the_gap": 0.042, "electronic_polarisability_Å3_per_formula_unit": 12.7, "static_permittivity_tensor": null, "electronic_permittivity_tensor": [[2.27, 0, 0], [0, 2.27, 0], [0, 0, 2.35]], "born_charges_e": [{"site": "Rb1", "mean": 1.23, "tensor": [[1.27, -0.04, 0], [0.04, 1.27, 0], [0, 0, 1.14]]}, {"site": "Rb2", "mean": 1.27, "tensor": [[1.26, 0.02, 0], [0.02, 1.26, 0], [0, 0, 1.29]]}, {"site": "Pd", "mean": 1.46, "tensor": [[1.11, -1.04, 0], [-1.04, 1.11, 0], [0, 0, 2.15]]}, {"site": "F1", "mean": -1.22, "tensor": [[-1.28, 0.06, 0], [-0.06, -1.28, 0], [0, 0, -1.11]]}, {"site": "F2", "mean": -1.0, "tensor": [[-0.9, -0.27, 0.35], [-0.27, -0.9, 0.35], [0.37, 0.37, -1.19]]}], "infrared_active_frequencies_cm-1": [-60, 53, 56, 76, 85, 87, 110, 127, 200, 209, 234, 238, 255, 533, 541], "permittivity_that_each_adds": null, "other_optical_frequencies_cm-1": [-59, 67, 70, 73, 81, 84, 88, 93, 98, 101, 107, 128, 128, 175, 185, 227, 229, 234, 479, 527, 529, 531], "highest_polar_longitudinal_frequency_cm-1": 572}, "structure": {"cell": {"a": 7.404, "c": 6.423}, "sites": [["Rb", "2a", 0, 0, 0], ["Rb", "4h", 0.1724, 0.6724, 0.5], ["Pd", "2d", 0, 0.5, 0], ["F", "2b", 0, 0, 0.5], ["F", "8k", 0.3652, 0.8652, 0.2119]], "relaxed_in": "r²SCAN", "starting_structure": "a calculated one from the Materials Project"}, "ground_state": {"method": "r²SCAN", "program": "dft", "energy_above_hull_meV_per_atom": 8, "magnetic_order": "none"}, "notes_on_the_results": {"notes": ["The static permittivity is too unsure to count as a result. A vibration at Γ is imaginary, at 60i cm⁻¹, so in r²SCAN the crystal would distort, unless zero-point motion or heat holds it. The ions' response holds only at a minimum. Moving the atoms along the vibration at 60i cm⁻¹ would lower the space group to P4bm. From the electrons and the real vibrations alone, the static permittivity would be 6.63 in the plane of a and b and 4.21 along c, with a mean of 5.82. That leaves out a polar vibration that came out imaginary or at zero, so a real crystal's value may be far higher for a field along that vibration's dipole.", "The lowest optical vibration's kinetic energy is 51% F and 47% Rb, and the highest one's 73% F and 27% Pd.", "By site, the lowest vibration's kinetic energy is 51% F1 and 46% Rb1.", "The structure's symmetry forbids piezoelectricity."], "on_the_method": {"known_error": "In our tests against measurements, in r²SCAN, electronic permittivities under 5, in transition metals' compounds, were typically 10% off (4 crystals)."}}, "run_times": {"this_property": ["r²SCAN DFPT Γ-point phonons, permittivity and Born charges with their ground state (18 atoms, 48 k-points, further k-points of its own for the field's response): 30 s on 16 vCPUs (AMD EPYC)."]}}